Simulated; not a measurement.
{"formula": "YInO3", "space_group": "P6_3cm", "property": "lattice thermal conductivity", "of": {"temperature_K": 600}, "method": {"name": "the phonons' Boltzmann equation with three-phonon, four-phonon and isotope scattering, and wave-like tunnelling between branches, on forces from r²SCAN", "program": "The DFT code, phono3py 4.13 and FourPhonon 1.3, with our own scripts for the force constants", "known_error": "In our test of r²SCAN near 300 K on 44 crystals that are bonded in three dimensions, it lay typically 13% above single crystals' measured values and 50% above polycrystals', and one in ten was off by a factor of 2."}, "notes": ["The conductivity is a mean over directions, for the perfect lattice as it is at 0 K, whether or not that survives to this temperature.", "The force constants were fitted to the forces in 48 randomly displaced supercells, with Born charges found by perturbation theory with r²SCAN.", "The strongest bonds set the cubic forces' share, which says little of a loosely held atom.", "The carriers' medians are weighted by the heat that each mode carries, and that of the free path needn't be the product of the other two. These medians follow whichever modes still carry the heat, so more scattering can raise them.", "Branches are counted from the lowest at each wavevector.", "The phonons' mesh has 147 wavevectors, and a listed mode's share of the heat is that of all its equivalent wavevectors together. The modes nearest Γ also stand for the longer waves that the mesh misses, so their shares, and those of the lowest frequencies, depend on the mesh.", "Tunnelling between branches is in the conductivity, and is left out of the shares of the heat and of the medians. Tunnelling isn't calculated again for any figure in grains, with one isotope or without four-phonon scattering.", "The grains' walls are taken to scatter every phonon.", "Wavevectors q are in the reciprocal axes of the conventional cell.", "The remaining notes are on the crystal's structure and ground state.", "The gap in r²SCAN is typically 20 to 30% too narrow, by our tests."], "caution": "The crystal's structure or ground state is in some doubt; see the notes after the results.", "values": {"conductivity_W_per_m_K": 6.0, "conductivity_by_axis_W_per_m_K": {"a": 5.8, "b": 5.8, "c": 6.4}, "isotopically_pure_conductivity_W_per_m_K": 6.1, "conductivity_in_100_nm_grains_W_per_m_K": 4.0, "lattice_thermal_diffusivity_mm2_per_s": 2.2, "isochoric_heat_capacity_MJ_per_m3_K": 2.78, "heat_carriers": {"median_free_path_nm": 46, "median_speed_km_per_s": 3.1, "median_lifetime_ps": 11, "percent_of_heat_capacity_that_carries_half_the_heat": 0.56}, "frequency_below_which_heat_is_carried_cm-1": {"50%": 59, "90%": 135}, "percent_of_heat_by_frequency_cm-1": {"0 to 40": 21, "40 to 60": 29, "60 to 80": 15, "80 to 100": 14, "100 to 120": 8, "120 to 140": 3, "140 to 160": 3, "160 to 180": 2, "over 180": 5}, "percent_of_heat_by_branch": {"1": 27, "2": 23, "3": 13, "4": 8, "5": 13, "6": 2, "7 to 90": 16}, "modes_that_carry_the_most_heat": [{"branch": 3, "at": "q = (1/7, 0, 0)", "equivalent_wavevectors": 6, "frequency_cm-1": 54, "speed_km_per_s": 5.9, "lifetime_ps": 18, "percent_of_heat": 8.0}, {"branch": 2, "at": "q = (1/7, 0, 0)", "equivalent_wavevectors": 6, "frequency_cm-1": 30, "speed_km_per_s": 3.4, "lifetime_ps": 54, "percent_of_heat": 7.9}, {"branch": 1, "at": "q = (1/7, 0, 1/3)", "equivalent_wavevectors": 12, "frequency_cm-1": 40, "speed_km_per_s": 3.1, "lifetime_ps": 30, "percent_of_heat": 7.1}, {"branch": 5, "at": "q = (1/7, 0, 1/3)", "equivalent_wavevectors": 12, "frequency_cm-1": 80, "speed_km_per_s": 6.0, "lifetime_ps": 8.1, "percent_of_heat": 7.0}, {"branch": 1, "at": "q = (1/7, 0, 0)", "equivalent_wavevectors": 6, "frequency_cm-1": 27, "speed_km_per_s": 3.0, "lifetime_ps": 42, "percent_of_heat": 5.0}, {"branch": 2, "at": "q = (1/7, 0, 1/3)", "equivalent_wavevectors": 12, "frequency_cm-1": 42, "speed_km_per_s": 3.3, "lifetime_ps": 15, "percent_of_heat": 4.0}, {"branch": 2, "at": "q = (0, 0, 1/3)", "equivalent_wavevectors": 2, "frequency_cm-1": 31, "speed_km_per_s": 3.3, "lifetime_ps": 66, "percent_of_heat": 3.9}, {"branch": 1, "at": "q = (0, 0, 1/3)", "equivalent_wavevectors": 2, "frequency_cm-1": 31, "speed_km_per_s": 3.3, "lifetime_ps": 66, "percent_of_heat": 3.9}], "heat_capacity_weighted_anharmonic_linewidth_percent_of_frequency": 4.0, "cubic_forces_at_classical_thermal_displacements_percent_of_harmonic": 23, "four_phonon_percent_of_heat_carrying_phonons_scattering": 6, "tunnelling_percent_of_conductivity": 12}, "structure": {"cell": {"a": 6.288, "c": 12.27}, "sites": [["Y", "2a", 0, 0, 0], ["Y", "4b", "1/3", "2/3", 0.0356], ["In", "6c", 0.3334, 0, 0.2702], ["O", "2a", 0, 0, 0.3022], ["O", "4b", "1/3", "2/3", 0.2422], ["O", "6c", 0.3059, 0, 0.0991], ["O", "6c", 0.3622, 0, 0.4397]], "relaxed_in": "r²SCAN", "starting_structure": "a measured one from the Crystallography Open Database"}, "ground_state": {"method": "r²SCAN", "program": "dft", "energy_above_hull_meV_per_atom": 4, "magnetic_order": "none"}, "notes_on_the_results": {"notes": ["The conductivity would be 6% higher without four-phonon scattering, and unchanged in the relaxation-time approximation.", "Our own correction for the longest sound waves, which phono3py's mesh samples poorly, gives 18% of the conductivity.", "A separate calculation of its harmonic spectrum, by frozen waves, found no imaginary mode at its own wavevectors.", "The remaining notes are on the crystal's structure and ground state.", "Learned potentials relaxed some other structures of this formula and put them higher, and DFT didn't calculate them, so one may still be lower."]}, "run_times": {"this_property": ["Drawing of randomly displaced supercells: 2 s on 4 vCPUs (AMD EPYC).", "r²SCAN single point, 46 runs: from 9 s (120 atoms, 2 k-points) to 40 s (150 atoms, 6 k-points) on 16 vCPUs, summing to 12 min.", "r²SCAN single point, 6 runs: from 20 s to 26 s (both of those: 90 atoms, 2 k-points) on 4 vCPUs (AMD EPYC), summing to 2.4 min.", "r²SCAN DFPT permittivity and Born charges with their ground state (30 atoms, 75 k-points, 75-point k-mesh for the density and further k-points of its own for the field's response): 63 s on 4 vCPUs (AMD EPYC 9R45).", "phono3py and FourPhonon, phonon Boltzmann transport with three-phonon scattering and randomly sampled four-phonon processes, after a fit of force constants to given forces (30 atoms, 147 three-phonon q-points): 7.2 min on 16 vCPUs (AMD EPYC).", "Together these used 5.4 vCPU-hours."]}}